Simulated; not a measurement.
{"formula": "Rb4YNp3O12", "space_group": "I4/mmm", "property": "magnetic ground state among collinear orders", "method": {"name": "r²SCAN+U (U = 1 eV on Np)", "program": "dft", "known_error": "Our tests don't give its error for the magnetic order of a compound of Np or Pu, and it can choose the wrong order, or give one to a crystal that really has none."}, "notes": ["The moments are spins alone, and a site's is that within a sphere whose radius is about 0.4 of its atom's shortest bond.", "A label such as Np1 counts that element's sites, in the structure's order.", "The values with spin–orbit coupling rest on a further run, with no atom moved and the spins started along c. All the others leave it out. A small change in an actinide's spin doesn't show that the coupling matters little.", "The moments on neptunium are the spins alone, without the orbital moment, which opposes the spin and is usually as large or larger. The real moments on neptunium, and their order, may be quite different, or they may vanish.", "With spin–orbit coupling a gap in r²SCAN+U is usually too narrow, so it needn't be nearer the real one than the gap without.", "With a U, an order of the f orbitals can distort a crystal far more than it really does."], "caution": "Some of these results are doubtful; see the notes after them.", "structure": {"cell": {"a": 8.62, "c": 8.595}, "sites": [["Rb", "8f", 0.25, 0.25, 0.25], ["Y", "2a", 0, 0, 0], ["Np", "2b", 0, 0, 0.5], ["Np", "4c", 0, 0.5, 0], ["O", "4d", 0, 0.5, 0.25], ["O", "4e", 0, 0, 0.2692], ["O", "8i", 0.2651, 0, 0], ["O", "8j", 0.239, 0.5, 0]], "relaxed_in": "r²SCAN+U (U = 1 eV on Np)", "starting_structure": "a calculated one from the Alexandria database"}, "values": {"magnetic_order": "antiferromagnetic", "kind_of_order_is_decided_in_this_method": false, "net_moment_μB_per_formula_unit": 0.0, "site_moments_μB": {"Np1": [1.72, -1.72], "Np2": [1.05, -1.05], "O4": [0.04, -0.04], "O2": [0.09, -0.09], "O3": [0.05, -0.05]}, "with_spin_orbit": {"sizes_of_spin_moments_μB": {"Np": {"from": 0.97, "to": 1.62}}}, "without_it_on_the_same_k_points": {"sizes_of_spin_moments_μB": {"Np": {"from": 1.05, "to": 1.72}}}, "list_of_orders": [{"order": "the ground state's order (spins opposed in all of the Np2–Np2 pairs at 4.30 Å, half of the Np1–Np2 pairs at 4.31 Å and half of the Np2–Np2 pairs at 6.09 Å)", "energy_meV_per_magnetic_atom": -4.7}, {"order": "spins opposed in all of the Np2–Np2 pairs at 4.30 Å, half of the Np1–Np2 pairs at 4.31 Å and all of the Np2–Np2 pairs at 6.09 Å", "energy_meV_per_magnetic_atom": -4.6}, {"order": "spins opposed in all of the Np2–Np2 pairs at 4.30 Å, none of the Np1–Np2 pairs at 4.31 Å and none of the Np2–Np2 pairs at 6.09 Å", "energy_meV_per_magnetic_atom": -4.6}, {"order": "spins opposed in all of the Np2–Np2 pairs at 4.30 Å, all of the Np1–Np2 pairs at 4.31 Å and none of the Np2–Np2 pairs at 6.09 Å", "energy_meV_per_magnetic_atom": -3.6}, {"order": "parallel spins", "energy_meV_per_magnetic_atom": 0}]}, "ground_state": {"method": "r²SCAN+U", "program": "dft", "energy_above_hull_meV_per_atom": 15}, "notes_on_the_results": {"notes": ["By their coarse meshes of k-points, the list's energies can be several meV off.", "The crystal's relaxation began in space group Im-3m with 20 atoms in the primitive cell, and didn't keep that symmetry.", "The magnetic order is undecided, since the lowest states are too close to rank with confidence. One of them has a net moment of 2.0 μB per formula unit, and the values are for another. Spins are opposed in all of the Np2–Np2 pairs at 4.30 Å and in half of the Np1–Np2 pairs at 4.31 Å. The spins form (−1 1 2) layers 1.8 Å apart, two up and two down. In the usual cubic axes of the undistorted crystal, they are (211) layers. The pairs that O bridges at over 140° are Np–O–Np at 4.31 Å (179 to 180°), 2/3 opposed.", "This is the lowest state found from nine collinear starts. The list's distances and energies, per Np, are from rougher runs with fewer k-points, on the structure relaxed from parallel spins. With the two compared states relaxed and with the full k-points, this state lies 5.1 meV per Np below parallel spins. The list leaves out further states, from +0.6 up.", "The electrons with a U may settle in several states, and this is the lowest that a search found in this cell. The orbitals with a U have less symmetry than the starting structure, and the atoms were free to follow. A run that starts from free atoms' orbitals, with high parallel spins, ends instead in a metal. That lies 9 meV per atom above the lowest state that a search of the orbitals finds, with both on a starting guess that a learned potential had relaxed and DFT hadn't.", "The ground state's band edges weren't searched for again with spin–orbit coupling, so its gap with that may be too wide."]}}